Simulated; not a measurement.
{"formula": "LaPdIn2", "space_group": "Cmcm", "property": "core-level shift in X-ray photoemission", "of": {"line": "Pd 3d", "reference": "palladium, in space group 225"}, "method": {"name": "r²SCAN without spin–orbit coupling, with a core electron lifted to the Fermi level on one atom in a supercell of 48 atoms, and the valence electrons relaxed (ΔSCF). Our own script subtracts the reference crystal's result", "program": "VASP 6.6.1", "known_error": "In our tests on 43 lines of metals it missed the measured shifts by 0.3 eV on average, and Pd's and Pt's in intermetallics were about 0.6 too high."}, "notes": ["A positive shift is a higher binding energy than the reference's. The initial-state part is from the level's depth in the ground state, and the screening part is positive where the hole is screened less well than in the reference. Satellites, vibrations and surfaces are left out.", "The level's depth is from the crystal's own cell, and the screening part from two runs of the supercell with the same settings, with the hole and without. There the hole's atom is a species of its own, and the others may have softer PAW files.", "The reference was calculated at its measured structure."], "caution": "The crystal's structure or ground state is in some doubt; see the notes after the results.", "structure": {"cell": {"a": 4.679, "b": 10.833, "c": 7.528}, "sites": [["La", "4c", 0, 0.0755, 0.25], ["Pd", "4c", 0, 0.7941, 0.25], ["In", "8f", 0, 0.3596, 0.0512]], "relaxed_in": "r²SCAN", "starting_structure": "a measured one from the Crystallography Open Database"}, "values": {"binding_energy_from_the_fermi_level_eV": 336.47, "binding_energy_shift_eV": 1.39, "initial_state_part_eV": 0.74, "screening_part_eV": 0.65, "counted_from": "the Fermi level", "reference_counted_from": "the Fermi level"}, "ground_state": {"method": "r²SCAN", "program": "our DFT code", "energy_above_hull_meV_per_atom": 4, "magnetic_order": "none"}, "notes_on_the_results": {"notes": ["The remaining notes are on the crystal's structure and ground state.", "Learned potentials relaxed some other structures of this formula and put them higher, and DFT didn't calculate them, so one may still be lower."]}, "run_times": {"this_property": ["VASP, r²SCAN ground state with its core levels, 2 runs: 15 s (1 atom, 24×24×24 k-mesh) and 21 min (8 atoms, 540 k-points) on 16 vCPUs (AMD EPYC).", "VASP, r²SCAN ΔSCF core-level binding energy from a ground state and a core-hole run, 2 runs: 4.9 min (27 atoms, 4×4×4 k-mesh) and 13 min (48 atoms, 3×3×3 k-mesh) on 16 vCPUs.", "Together these used 10 vCPU-hours.", "Its runs, timed or not, include those on its reference."]}}